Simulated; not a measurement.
{"formula": "CrTa2Se2S4", "space_group": "R3m", "property": "orbital make-up of the electronic states", "method": {"name": "r²SCAN+rVV10, with Löwdin's projections of the states", "program": "our DFT code", "known_error": "In our tests on 61 crystals, our DFT code and VASP agreed within 0.05 eV on a centre and 1 point on a share nine times in ten, but another choice of orbitals often changes a share by 10 to 60% of itself, and typically moves a centre by 0.1 eV, or by 0.3 for an early metal's d and 0.7 for a metal's p."}, "notes": ["Our DFT code projects the states on free atoms' orbitals, made orthogonal by Löwdin's method, and our own script averages over energy, so counts and shares are approximate.", "A shell's centre is the mean energy of the middle 80% of its filled states, over all its element's atoms, and its marks are the means around their 10% and 90% points. Its count includes its share of the bonds, so a formally empty shell has one too.", "Energies are from the Fermi level, and states are counted down to −17 eV. A shell may have gaps between its marks, so its centre is a mean and needn't be a level. Weight in a distant band can pull a mark far out, and the centre too.", "Densities of states are of both spins, and are converged to about 5%, except beside narrow peaks and in dips. Those at the Fermi level are averaged over about 0.1 eV, so beside a steep edge they take in its tail.", "The rest of the states lies in shells that aren't named, such as most elements' outer s, or in no orbital, as between the atoms. Most metals' empty p shells aren't projected on, so their neighbours' counts and shares take in part of that weight.", "These states are calculated without spin–orbit coupling, which would split Se 4p and Ta 5d.", "The remaining notes are on the crystal's structure and ground state.", "Without a U, r²SCAN+rVV10 can turn an insulating sulfide or selenide with moments into a metal, as r²SCAN did GaV₄S₈ in our tests, though most such metals had no gap in HSE06 either.", "r²SCAN+rVV10 can give a metal moments that are too large, or that the real one lacks, and can choose the wrong order."], "structure": {"cell": {"a": 3.319, "c": 56.325}, "sites": [["Cr", "3a", 0, 0, 0], ["Ta", "3a", 0, 0, 0.2217], ["Ta", "3a", 0, 0, 0.4451], ["Se", "3a", 0, 0, 0.3056], ["Se", "3a", 0, 0, 0.3611], ["S", "3a", 0, 0, 0.0841], ["S", "3a", 0, 0, 0.1395], ["S", "3a", 0, 0, 0.5274], ["S", "3a", 0, 0, 0.5827]], "relaxed_in": "r²SCAN+rVV10", "starting_structure": "a calculated one from the Alexandria database"}, "values": {"filled_shells": {"Cr 3d": {"electrons_per_atom": 5.0, "centre_eV": -2.04, "lower_mark_eV": -5.4, "upper_mark_eV": -0.5}, "Ta 5d": {"electrons_per_atom": 3.8, "centre_eV": null, "lower_mark_eV": null, "upper_mark_eV": -0.5}, "Se 4p": {"electrons_per_atom": 4.3, "centre_eV": -2.82, "lower_mark_eV": -5.0, "upper_mark_eV": -0.8}, "S 3p": {"electrons_per_atom": 4.4, "centre_eV": -3.36, "lower_mark_eV": -5.6, "upper_mark_eV": -1.5}}, "states_at_the_fermi_level_per_eV_per_atom": 0.39, "mean_states_per_eV_per_atom_in_ranges_from_the_fermi_level": {"−1.5 to 0 eV": 0.57, "−0.3 to 0 eV": 0.39, "0 to 0.3 eV": 0.37, "0 to 1.5 eV": 0.22}, "shares_at_the_fermi_level_percent": {"Ta 5d": 71, "S 3p": 19, "Cr 3d": 2, "Se 4p": 1, "the rest": 7}, "states_at_the_fermi_level_per_eV_per_atom_of_its_element": {"Cr 3d": 0.065, "Ta 5d": 1.25, "Se 4p": 0.026, "S 3p": 0.17}}, "ground_state": {"method": "r²SCAN+rVV10", "program": "our DFT code", "energy_above_hull_meV_per_atom": 70, "magnetic_order": "ferrimagnetic"}, "notes_on_the_results": {"notes": ["Part of Ta 5d lies far down, among the s bands, which pull its lower mark down to −10.0 eV, and can pull its centre too, which comes out at −3.58 eV, so neither is given as a value.", "Within 1.5 eV of the Fermi level the density of states, per eV and atom and averaged over about 0.1 eV, is highest (0.79) at the lower end of that range. Within 1.5 eV of the Fermi level it is lowest (0.018) at the upper end of that range.", "The remaining notes are on the crystal's structure and ground state.", "The crystal's relaxation began in space group P3m1 with 9 atoms in the primitive cell, and didn't keep that symmetry.", "Its opposed Cr and Ta moments are equal, as in an antiferromagnet, and it counts as ferrimagnetic only because no symmetry relates their sites."]}, "run_times": {"this_property": ["Our DFT code, r²SCAN+rVV10 single point with density of states (36 atoms, 108 k-points, 480-point k-mesh for the density of states, spin-polarised): 37 min on 16 vCPUs (AMD EPYC)."]}}